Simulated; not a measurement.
{"formula": "ScNi4Sn", "space_group": "F-43m", "property": "relaxed structure and formation energy", "method": {"name": "r²SCAN", "program": "dft", "known_error": "On alloys and other crystals with few anions or none in our tests, it missed measured formation enthalpies by 0.05 eV per atom and volumes by 1.5% on average."}, "notes": ["A learned potential took the relaxation's first steps, and DFT finished it. No distortion of lower symmetry was looked for, except any that an order of spins or orbitals brings, so the crystal may be unstable against one.", "The values with spin–orbit coupling rest on a further run, with no atom moved. All the others leave it out.", "The hull is built from a list of measured and predicted phases of these elements, in the same method. Most of those were relaxed by a learned potential and then loosely by DFT, which in a few left the potential's cell as it was.", "In our tests the cohesive energies of 22 transition metals missed by 0.4 eV per atom on average, and a compound carries its elements' errors in proportion.", "The states at the Fermi level are averaged over about 0.1 eV.", "Our list of phases has no other structure of this formula, so none was compared.", "r²SCAN puts grey tin, the reference for Sn, about 0.1 eV per atom too far below white tin, the metal (against the real difference in Mehl et al., arXiv:2010.07168). So a metal's formation energy can be about 0.1 eV too high for each Sn atom, as our fit to measured intermetallics also finds, with a wide scatter. That changes its energy above the hull only where elemental Sn is a competing phase."], "structure": {"cell": {"a": 6.837}, "sites": [["Sc", "4a", 0, 0, 0], ["Ni", "16e", 0.625, 0.625, 0.625], ["Sn", "4c", 0.25, 0.25, 0.25]], "relaxed_in": "r²SCAN", "before_relaxation": {"source": "a measured one from the Crystallography Open Database", "space_group": "F-43m", "cell": {"a": 6.897}, "sites": [["Sc", "4a", 0, 0, 0], ["Ni", "16e", 0.623, 0.623, 0.623], ["Sn", "4c", 0.25, 0.25, 0.25]]}}, "values": {"formation_energy_eV_per_atom": -0.379, "energy_above_hull_meV_per_atom": 0, "cohesive_energy_eV_per_atom": 4.7, "band_gap_eV": 0.0, "states_at_fermi_level_per_eV_per_atom": 0.72, "unenhanced_sommerfeld_coefficient_mJ_per_K2_per_mol_of_atoms": 1.7, "density_g_per_cm3": 8.28, "volume_Å3_per_atom": 13.32, "magnetic_order": "none", "formation_energy_with_spin_orbit_eV_per_atom": -0.378, "band_gap_with_spin_orbit_eV": 0.0, "states_at_fermi_level_with_spin_orbit_per_eV_per_atom": 0.73, "dimensions_of_bonding": 3, "is_polar": false, "nearest_neighbours_Å": {"Ni–Ni": 2.42, "Ni–Sn": 2.83, "Sc–Ni": 2.83}, "neighbours": {"Sc": "12 Ni at 2.83 Å and 4 Sn at 2.96 Å", "Ni": "6 Ni at 2.42 Å, 3 Sn at 2.83 Å and 3 Sc at 2.83 Å [icosahedron]", "Sn": "12 Ni at 2.83 Å and 4 Sc at 2.96 Å"}, "lowest_mixture_of_other_formulas": [{"formula": "ScNi4", "space_group": "C2/m", "share_of_atoms": 0.476, "formation_energy_eV_per_atom": -0.329, "structure_is_by_analogy": true}, {"formula": "ScNi2Sn", "space_group": "Fm-3m", "share_of_atoms": 0.286, "formation_energy_eV_per_atom": -0.534, "structure_is_from": "the Materials Project"}, {"formula": "Ni3Sn2", "space_group": "Pnma", "share_of_atoms": 0.238, "formation_energy_eV_per_atom": -0.215, "structure_is_from": "the Materials Project"}], "energy_above_that_mixture_meV_per_atom": -19}, "measured": ["Measured at an unlisted temperature: a = 6.897 Å (Izvestiya Akademii Nauk SSSR, Neorganicheskie Materialy 25, 597, 1989; COD 1522182). The relaxed volume is 2.6% smaller. In the measured cell, the relaxed fractional coordinates put every atom within 0.03 Å of its measured place.", "Measured: volume 13.67 Å³/atom (diffraction)."], "notes_on_the_results": {"notes": ["The formation energy is relative to hcp Sc (ferromagnetic in r²SCAN, unlike the real metal; the moments lower it by about 40 meV per atom), ferromagnetic fcc Ni and grey Sn.", "The relaxed crystal is itself among the listed phases, one from the Materials Project, and the Materials Project or the COD lists a sample in its space group.", "No lower state came from starting with parallel or opposed spins."]}, "run_times": {"relaxation_and_ground_state": ["r²SCAN single point, 12 runs: from 3 s (6 atoms, 8×8×8 k-mesh, light settings) to 2.1 min (6 atoms, 432 k-points, spin-polarised, light settings) on 4 vCPUs, summing to 7.3 min.", "r²SCAN relaxation (6 atoms, 8×8×8 k-mesh, 4 steps): 24 s on 4 vCPUs (Intel Xeon).", "r²SCAN single point with band energies (6 atoms, 8×8×8 k-mesh, bands at 108 k-points): 8 s on 4 vCPUs (AMD EPYC).", "r²SCAN single point with density of states (6 atoms, 6×6×6 k-mesh, 12×12×12 k-mesh for the density of states): 10 s on 4 vCPUs (AMD EPYC).", "r²SCAN+SOC single point with density of states (6 atoms, 6×6×6 k-mesh, 12×12×12 k-mesh for the density of states): 19 s on 16 vCPUs (Intel Xeon).", "Together these used 37 vCPU-minutes."]}}